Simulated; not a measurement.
{"formula": "Ca2SeS", "space_group": "R-3m", "property": "band gap's change with temperature", "method": {"name": "the non-adiabatic theory of Allen, Heine and Cardona, with r²SCAN's electrons and harmonic phonons from displaced atoms in a supercell, and a learned potential's thermal expansion", "program": "VASP 6.6.1, with our DFT code for the Born charges, the electronic permittivity and the expansion's effect on the gap; UPET 0.3.1 for the learned potentials; phonopy 4.13.0 to test the phonons; and our own scripts for the force constants, the longest polar waves, Fröhlich's estimate and the expansion", "known_error": "In our tests on tetrahedral group IV, III–V and II–VI semiconductors, 12 slopes near 300 K were typically 12% off measurement, mostly too gentle, and 15 zero-point shifts 40% off (most against the values in Miglio et al., arXiv:2011.12765), mostly too large in size, but other crystals may err far more: in LiH the method missed nearly all of the gap's measured fall from 0 to 300 K."}, "notes": ["Each shift, and each change of the cell, is from the static crystal, whose atoms are at rest. A band edge's shift is positive upward in energy. The edges' wave vectors are the ground state's, and a real or warm crystal may order its valleys otherwise. Excitons, spin–orbit coupling and the phonons' anharmonicity are left out.", "The thermal expansion is by the quasi-harmonic approximation to first order, in the learned potential PET-OMAD, on a structure that the potential relaxed and DFT didn't. Its strains are put on the cell that is given, and DFT gives their effect on the gap.", "Such potentials' expansions are typically 10 to 20% off measurement, and sometimes far more, and they often err on which axis expands more.", "The phonons were calculated in one supercell, of 108 atoms and with one wave vector for its electrons, and interpolated to a mesh of 24×24×24, with a correction for longer polar waves.", "A broadening of the levels by 20 meV leaves the polar phonons' part of the slope unsure by about 20%, and usually too steep.", "Fröhlich's binding, αħω, is what the field of the polar phonons alone would give a carrier at its band edge, and is only for comparison. Its mass is the square of the mean of √m over directions and over the edge's bands, a polar phonon's energy from the edge.", "A band edge's k is in the reciprocal vectors of the cell that is given.", "The gap at 300 K is the ground state's gap plus the shift, so it has that gap's error.", "The remaining notes are on the crystal's structure and ground state.", "The gap in r²SCAN is typically 20 to 30% too narrow, by our tests."], "structure": {"cell": {"a": 4.11, "c": 20.158}, "sites": [["Ca", "6c", 0, 0, 0.2471], ["Se", "3a", 0, 0, 0], ["S", "3b", 0, 0, 0.5]], "relaxed_in": "r²SCAN", "starting_structure": "a calculated one from the Alexandria database"}, "values": {"slope_at_300_K_meV_per_K": -0.24, "zero_point_shift_meV": -119, "shift_at_300_K_meV": -155, "change_from_0_to_300_K_meV": -36, "band_gap_at_300_K_in_r²SCAN_eV": 2.4, "by_vibrations_at_a_fixed_lattice": {"slope_at_300_K_meV_per_K": -0.35, "zero_point_shift_meV": -135, "shift_at_300_K_meV": -193}, "by_thermal_expansion": {"slope_at_300_K_meV_per_K": 0.11, "zero_point_shift_meV": 16, "shift_at_300_K_meV": 38}, "valence_edge_at_a_fixed_lattice": {"at": "Γ", "slope_at_300_K_meV_per_K": 0.23, "zero_point_shift_meV": 78, "shift_at_300_K_meV": 120}, "conduction_edge_at_a_fixed_lattice": {"at": "the zone-boundary point k = (0, 0.5, 1)", "slope_at_300_K_meV_per_K": -0.11, "zero_point_shift_meV": -57, "shift_at_300_K_meV": -73}, "frohlich_coupling": {"hole": 1.8, "electron": 1.5}, "frohlich_binding_meV": {"hole": 68, "electron": 57}, "frohlich_mass_m_e": {"hole": 0.65, "electron": 0.46}, "mean_electronic_permittivity": 4.8, "mean_static_permittivity": 11.2, "mean_polar_phonon_meV": 38, "mean_phonon_meV": 22, "rms_displacement_along_one_axis_pm": {"S": {"0 K": 5.3, "300 K": 9.0}, "Ca": {"0 K": 5.1, "300 K": 9.3}, "Se": {"0 K": 4.3, "300 K": 8.9}}, "volume_change_in_a_learned_potential_percent": {"0 K": 0.67, "300 K": 1.68}, "axes_change_at_300_K_in_a_learned_potential_percent": {"a": 0.55, "c": 0.57}}, "ground_state": {"method": "r²SCAN", "program": "our DFT code", "energy_above_hull_meV_per_atom": 7, "band_gap_eV": 2.55, "magnetic_order": "none"}, "notes_on_the_results": {"notes": ["A second learned potential, PET-MAD, gives its own expansion, likewise of a structure that it relaxed, which moves the gap by +14 meV at 0 K and +34 meV at 300 K, with a slope of +0.097 meV/K.", "Halving that mesh moves the shifts at 0 and 300 K by 16 and 10 meV, and the slope by 0.04 meV/K.", "In VASP's runs for the vibrations, the gap between the wave vectors of the ground state's edges is 2.56 eV before any shift."]}, "run_times": {"this_property": ["Our DFT code, r²SCAN single point, 8 runs (4 atoms): from 6 s (108 k-points) to 10 s (500 k-points) on 4 vCPUs (Intel Xeon), summing to 60 s.", "Our DFT code, r²SCAN DFPT permittivity and Born charges with their ground state (4 atoms, 108 k-points, further k-points of its own for the field's response): 16 s on 4 vCPUs (AMD EPYC).", "The learned potential PET-OMAD, relaxation, and quasi-harmonic phonons in supercells (4-atom unit cell): 33 s on 4 vCPUs (AMD EPYC).", "Our DFT code, r²SCAN single point with band energies, 7 runs (4 atoms, 108 k-points, bands at 39 k-points): 5 to 7 s each on 4 vCPUs (Intel Xeon), summing to 43 s.", "The learned potential PET-MAD, relaxation, and quasi-harmonic phonons in supercells (4-atom unit cell): 62 s on 4 vCPUs (AMD EPYC)."]}}